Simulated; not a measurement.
{"formula": "SrRhSi2", "space_group": "Cmcm", "property": "electric field gradients and quadrupole couplings", "method": {"name": "r²SCAN", "program": "dft", "known_error": "In our tests on 74 crystals, 83 quadrupole couplings of various elements lay typically 10% from the measured ones, and within 25% four times in five, though small ones can be far off."}, "notes": ["The gradients are for atoms at rest. Vzz is the tensor's principal value of largest size. A coupling is the size of eQVzz/h, for the isotope's tabulated quadrupole moment Q (Stone, IAEA, INDC(NDS)-0833, 2021)."], "caution": "Some of these results are doubtful; see the notes after them.", "structure": {"cell": {"a": 3.997, "b": 11.71, "c": 6.829}, "sites": [["Sr", "4c", 0, 0.0548, 0.25], ["Rh", "4c", 0, 0.7846, 0.25], ["Si", "8f", 0, 0.3216, 0.0563]], "relaxed_in": "r²SCAN", "starting_structure": "a guess, made by putting other elements into a known structure and scaling its cell"}, "values": {"sites": {"Sr": {"Vzz_1e21_V_per_m2": -6.18, "asymmetry": 0.76, "Vzz_axis": "along b (towards a neighbouring Rh)", "isotope": "87Sr", "quadrupole_coupling_size_MHz": 45.6, "highest_NQR_line_MHz": 7.22}, "Rh": {"Vzz_1e21_V_per_m2": 5.92, "asymmetry": 0.78}, "Si": {"Vzz_1e21_V_per_m2": 2.87, "asymmetry": 0.4}}}, "ground_state": {"method": "r²SCAN", "program": "dft", "energy_above_hull_meV_per_atom": 62, "magnetic_order": "none"}, "notes_on_the_results": {"notes": ["At Rh and Si, a coarser mesh of k-points may change the gradient by up to a quarter, or by 0.04 × 10²¹ V/m² where it is small.", "The remaining notes are on the crystal's structure and ground state.", "Another structure of this formula, one from Alexandria in space group P2_1/m, lies 44 meV per atom below the crystal."]}, "run_times": {"this_property": ["r²SCAN single point with electric field gradients, 2 runs (8 atoms): 5 s (1,152 k-points) and 13 s (2,400 k-points) on 16 vCPUs (AMD EPYC)."]}}